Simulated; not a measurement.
{"material": "amorphous Al₂O₃", "defect": "interstitial Al", "method": "These results are calculated by density functional theory, in the hybrid HSE06 unless a key names another functional. The film is modelled by 6 periodic cells, with no surface, which were chosen from 8 for a low energy and a wide gap. First the learned potential PET-MAD-S 1.6 quenched them from the melt at about 60 K/ps, with springs to keep hot anions from pairing. r²SCAN then aged each by keeping whichever of over 100 local disturbances lowered it, and r²SCAN+rVV10 relaxed it to zero stress. Plain r²SCAN then relaxed its atoms once more. Each site is a random hollow of a cell. The film only relaxes about the defect, and isn't melted or annealed with it. The search can move the defect by a bond or more, and to another place at each charge. Our plane-wave PAW DFT code relaxed each charge at fixed volume and spin, first in r²SCAN (500 eV) from distorted starts and from the neighbouring charges' structures, and then in HSE06 (450 eV) from the best of those, at the k-point (¼, ¼, ¼), with Γ too for the band edges. Spin–orbit coupling and zero-point motion are left out. Charged cells have Kumagai and Oba's correction, and vertical levels that of Gake et al., both in our own code, with the film's dielectric constants from perturbation theory in r²SCAN, at Γ in one to three of its cells.", "known_error": "In our tests, mostly on vacancies, H and main-group guests in oxides and nitrides, a site's thermodynamic level in HSE06 moved by 0.05 eV in VASP at the same structures (root mean square), by 0.2 in a cell four times as large, and by 0.2 with 60% more starts, which moved a mean of six sites by 0.1. Most hardly moved, and a few by 1 eV or more. Those starts moved HSE06's vertical levels by 0.4 eV, and formation energies in both HSE06 and r²SCAN by 0.2, apart from two sites in Si₃N₄. Where we compared them, HSE06's gaps of such cells lay from about 1.5 eV under measured ones (SiO₂ and AlN) to about 1 over (Nb₂O₅), so whether a level near an edge is in a real film's gap isn't settled.", "check_against_measurements": "In HSE06, eleven vertical levels in amorphous oxides were 0.9 eV from measured absorption, photoemission and detrapping energies (root mean square), which misses our bar of 0.6, though an absorption also has the attraction that these leave out. The error in a change was 1.2 eV, against 2.1 for predicting none. HSE06's thermodynamic levels in two silicate glasses failed against redox potentials in melts: under 80% of pairs were in order, and changes were worse than predicting none. A melt compensates each charge and these cells don't, and the errors follow the defect's charge, by about 1 eV for each unit.", "definitions": "A level is the Fermi level at which two relaxed charges are equal in energy, whatever barrier lies between them. A vertical level keeps the atoms of its first charge, and has no attraction between electron and hole. Each method's edges are its own highest filled and lowest empty levels of the same cell with nothing added. They can be tail states, and they and the film's own traps can lie on the miscoordinated atoms that a fast quench leaves. U is the level at which a charge gains an electron less that at which it loses one. It is given only at sites where every carrier is on or beside the defect, so its mean needn't be the difference of the mean levels. A carrier counts as spread if under about half of it lies in a sphere of 15 atoms' volume. So small a cell can't hold a shallow, hydrogen-like state. A state with no unpaired electron is spin-restricted. Each method has its own state of each charge, which is the lowest that it found, except that one with a spread carrier has to be 0.7 eV lower to count, and one with a carrier trapped elsewhere 0.5 eV. Charges that weren't tried can be lower, as the film itself can trap further carriers. A bond is any contact within 0.45 Å of the covalent radii's sum that no third atom bridges at over 80°. Formation energies have the Fermi level at the method's own valence edge, and exchange atoms with fcc Al. They leave out what the glass itself gained, where undoing the defect shows a gain. An atom's spin or share is that in its Voronoi cell.", "charges_tried": ["+3", "+2", "+1"], "site": "6 of 6", "place_angstrom": [7.63, 8.32, 1.0], "the_host_cells_atoms_by_number_of_bonds_in_r2scan": {"Al": {"4": 23, "5": 18, "6": 3}, "O": {"2": 2, "3": 60, "4": 4}}, "structure_before_relaxing_made_from_the_r2scan_host": {"lattice_angstrom": [[10.379, -0.126, -0.168], [-0.122, 10.994, 0.298], [-0.164, 0.294, 10.325]], "positions_angstrom": {"Al1": [9.37, 5.5, 9.98], "Al2": [4.65, 4.14, 8.92], "Al3": [6.24, 9.67, 0.53], "Al4": [5.31, 1.0, 8.33], "Al5": [2.15, 4.43, 6.67], "Al6": [9.16, 10.41, 7.39], "Al7": [10.15, 7.38, 1.06], "Al8": [6.72, 7.25, 6.27], "Al9": [5.57, 5.66, 3.26], "Al10": [0.75, 8.6, 6.04], "Al11": [1.83, 10.7, 7.97], "Al12": [3.55, 9.36, 9.43], "Al13": [1.16, 7.33, 8.89], "Al14": [2.05, 1.73, 5.33], "Al15": [7.47, 1.43, 6.8], "Al16": [10.28, 11.08, 3.56], "Al17": [8.65, 8.2, 3.78], "Al18": [3.04, 5.98, 4.01], "Al19": [3.95, 3.55, 1.84], "Al20": [4.0, 6.62, 7.93], "Al21": [2.92, 0.42, 2.65], "Al22": [7.67, 2.97, 0.29], "Al23": [0.22, 1.63, 0.87], "Al24": [8.01, 4.48, 5.14], "Al25": [8.55, 0.62, 9.44], "Al26": [1.61, 8.7, 3.57], "Al27": [1.1, 4.72, 2.21], "Al28": [7.91, 8.29, 9.04], "Al29": [9.87, 2.8, 3.22], "Al30": [7.86, 5.78, 2.03], "Al31": [0.35, 6.05, 4.68], "Al32": [4.38, 8.55, 2.34], "Al33": [7.7, 0.39, 2.15], "Al34": [0.78, 10.07, 10.88], "Al35": [10.03, 5.36, 7.37], "Al36": [4.69, 3.72, 5.64], "Al37": [6.99, 10.04, 4.84], "Al38": [2.98, 2.4, 10.17], "Al39": [3.97, 9.02, 6.15], "Al40": [5.11, 0.81, 4.88], "Al41": [5.52, 6.89, 0.17], "Al42": [7.06, 4.31, 7.69], "Al43": [6.58, 2.65, 3.2], "Al44": [0.52, 2.28, 8.1], "O45": [4.55, 5.19, 4.71], "O46": [7.18, 8.22, 4.81], "O47": [6.41, 8.48, 9.95], "O48": [0.77, 9.97, 4.61], "O49": [6.97, 5.53, 6.29], "O50": [1.69, 1.3, 7.05], "O51": [0.57, 3.09, 1.83], "O52": [8.92, 2.34, 10.09], "O53": [8.6, 4.95, 8.4], "O54": [5.81, 9.51, 2.21], "O55": [10.44, 4.52, 3.46], "O56": [5.61, 1.06, 6.58], "O57": [8.2, 3.13, 3.87], "O58": [7.76, 3.13, 6.46], "O59": [5.17, 9.98, 5.28], "O60": [2.89, 7.78, 8.69], "O61": [2.81, 4.63, 2.67], "O62": [3.76, 3.77, 0.11], "O63": [8.71, 7.18, 10.12], "O64": [7.9, 10.87, 6.22], "O65": [0.64, 3.85, 7.33], "O66": [8.39, 4.48, 0.94], "O67": [7.63, 10.67, 0.83], "O68": [3.2, 5.08, 7.87], "O69": [5.5, 3.97, 2.48], "O70": [1.29, 2.3, 9.73], "O71": [0.74, 8.18, -0.24], "O72": [4.92, 7.58, 6.72], "O73": [1.93, 5.6, 5.42], "O74": [5.42, 2.56, 4.56], "O75": [4.33, 7.06, 3.25], "O76": [9.32, 1.2, 2.35], "O77": [6.41, 3.8, 9.38], "O78": [3.05, 9.62, 2.83], "O79": [6.94, 1.99, 1.59], "O80": [3.31, 0.85, 4.36], "O81": [7.06, 1.18, 8.53], "O82": [4.19, 8.06, 0.6], "O83": [9.46, 1.14, 7.66], "O84": [2.98, 3.16, 5.77], "O85": [8.5, 10.0, 3.59], "O86": [2.47, 8.45, 5.41], "O87": [6.21, 6.28, 1.62], "O88": [0.34, 5.85, 1.19], "O89": [2.14, 10.47, 9.74], "O90": [10.05, 7.63, 4.68], "O91": [1.61, 6.89, 3.4], "O92": [10.93, 8.78, 1.91], "O93": [3.58, 1.74, 1.61], "O94": [5.32, 3.91, 7.24], "O95": [10.02, 11.2, 10.48], "O96": [4.12, 2.17, 8.88], "O97": [3.39, 10.0, 7.56], "O98": [0.5, 5.73, 9.14], "O99": [4.87, 10.58, 9.69], "O100": [1.16, 11.48, 2.37], "O101": [6.63, 0.63, 3.67], "O102": [5.1, 6.08, 9.18], "O103": [7.79, 7.94, 7.4], "O104": [0.53, 7.24, 7.24], "O105": [0.4, 9.88, 7.29], "O106": [7.31, 5.49, 3.72], "O107": [0.53, 1.77, 4.43], "O108": [8.49, 9.93, 8.92], "O109": [8.81, 7.24, 2.33], "O110": [9.52, 5.26, 5.68], "Al111": [7.63, 8.32, 1.0]}}, "gap_in_hse06_ev": 5.28, "gap_in_r2scan_ev": 4.16, "levels": [{"charges": "+3/+2", "above_valence_edge_in_hse06_ev": 3.77, "below_conduction_edge_in_hse06_ev": 1.51, "above_valence_edge_in_r2scan_ev": 2.84}, {"charges": "+2/+1", "above_valence_edge_in_hse06_ev": 3.63, "below_conduction_edge_in_hse06_ev": 1.64, "above_valence_edge_in_r2scan_ev": 2.58}, {"charges": "+3/+1", "above_valence_edge_in_hse06_ev": 3.7, "below_conduction_edge_in_hse06_ev": 1.57, "above_valence_edge_in_r2scan_ev": 2.71}], "vertical_levels": [{"from_charge": "+2", "to_charge": "+3", "above_valence_edge_in_hse06_ev": 1.7, "below_conduction_edge_in_hse06_ev": 3.57}, {"from_charge": "+1", "to_charge": "+2", "above_valence_edge_in_hse06_ev": 1.21, "below_conduction_edge_in_hse06_ev": 4.06}], "u_by_charge_in_hse06_ev": {"+2": -0.14}, "states_in_hse06": [{"charge": "+3", "unpaired_electrons": 0, "lowest_of_the_charges_tried_at_fermi_levels": "below 3.70 eV", "formation_energy_in_r2scan_ev": -5.51, "correction_included_in_hse06_ev": 2.41, "bonds_of_the_added_Al": "O at 1.74, O at 1.75, O at 1.78, O at 1.97, O at 2.09 Å", "Al_atoms_that_moved_over_1.2_angstrom_and_may_have_moved_the_defect": 2, "unpaired_electrons_tried_in_either_method": [0], "starts": {"HSE06": 1, "r²SCAN": 9}, "largest_force_ev_per_angstrom": 0.026, "relaxed_positions_of_atoms_that_moved_over_0.15_angstrom": {"Al7": [10.8, 7.2, 1.56], "Al8": [6.57, 7.21, 6.3], "Al16": [10.1, 10.41, 3.07], "Al17": [8.47, 7.9, 3.8], "Al24": [7.96, 4.5, 5.33], "Al26": [1.77, 8.84, 3.68], "Al27": [1.08, 4.54, 2.29], "Al29": [9.84, 2.3, 3.33], "Al30": [8.65, 4.89, 2.73], "Al31": [0.28, 6.04, 4.91], "Al32": [4.43, 8.69, 2.39], "Al33": [7.5, 0.23, 2.11], "Al35": [10.09, 5.21, 7.45], "Al41": [5.3, 6.9, 0.22], "O46": [7.02, 8.09, 4.79], "O47": [6.62, 8.32, 10.23], "O49": [6.98, 5.52, 6.44], "O51": [0.34, 3.01, 2.01], "O53": [8.7, 4.72, 8.47], "O54": [5.83, 9.69, 2.18], "O55": [10.29, 4.86, 3.39], "O57": [8.27, 3.26, 3.63], "O63": [8.66, 7.03, 9.86], "O66": [8.31, 4.63, 0.99], "O71": [0.85, 7.99, 0.04], "O76": [9.2, 0.87, 2.51], "O82": [4.22, 8.23, 0.62], "O85": [8.37, 9.66, 3.48], "O88": [0.39, 5.66, 1.18], "O91": [1.68, 7.11, 3.09], "O92": [10.81, 8.98, 2.02], "O99": [4.95, 10.48, 9.54], "O103": [7.57, 8.08, 7.34], "O106": [7.43, 5.55, 3.86], "O107": [0.6, 2.12, 4.7], "O109": [8.89, 7.0, 2.26], "O110": [9.52, 5.15, 5.79], "Al111": [7.77, 6.65, 0.91]}}, {"charge": "+2", "unpaired_electrons": 1, "carriers": "on or beside the defect", "formation_energy_in_r2scan_ev": -2.67, "correction_included_in_hse06_ev": 1.13, "bonds_of_the_added_Al": "O at 1.79, O at 1.80, O at 1.83, O at 2.00 Å", "Al_atoms_that_moved_over_1.2_angstrom_and_may_have_moved_the_defect": 1, "atoms_with_most_spin": [{"atom": "Al111", "spin": 0.47}], "other_minima": [{"uncorrected_energy_over_this_in_hse06_ev": 0.2, "unpaired_electrons": 1}], "unpaired_electrons_tried_in_either_method": [1], "starts": {"HSE06": 2, "r²SCAN": 17}, "largest_force_ev_per_angstrom": 0.03, "relaxed_positions_of_atoms_that_moved_over_0.15_angstrom": {"Al7": [10.83, 7.19, 1.58], "Al9": [5.72, 5.73, 3.2], "Al16": [10.13, 10.44, 3.1], "Al17": [8.52, 7.95, 3.81], "Al18": [3.1, 6.02, 3.88], "Al26": [1.77, 8.83, 3.7], "Al27": [1.09, 4.5, 2.25], "Al29": [9.85, 2.37, 3.29], "Al30": [8.65, 4.97, 2.64], "Al31": [0.27, 6.02, 4.84], "Al33": [7.52, 0.27, 2.1], "O46": [7.06, 8.12, 4.82], "O51": [0.43, 2.95, 1.97], "O54": [5.76, 9.77, 2.15], "O55": [10.29, 4.73, 3.39], "O57": [8.26, 3.25, 3.65], "O71": [0.93, 8.0, 0.09], "O73": [1.93, 5.64, 5.26], "O76": [9.24, 0.9, 2.45], "O85": [8.42, 9.73, 3.56], "O87": [6.34, 6.43, 1.58], "O88": [0.41, 5.66, 1.2], "O91": [1.7, 7.1, 3.12], "O92": [10.8, 8.96, 2.07], "O106": [7.41, 5.52, 3.83], "O107": [0.59, 2.07, 4.65], "O109": [9.05, 6.85, 2.4], "Al111": [7.79, 7.4, 1.19]}}, {"charge": "+1", "unpaired_electrons": 0, "carriers": "on or beside the defect", "lowest_of_the_charges_tried_at_fermi_levels": "above 3.70 eV", "formation_energy_in_r2scan_ev": -0.09, "correction_included_in_hse06_ev": 0.38, "bonds_of_the_added_Al": "O at 1.80, O at 1.87, O at 1.94, Al at 2.48 Å", "Al_atoms_that_moved_over_1.2_angstrom_and_may_have_moved_the_defect": 1, "other_minima": [{"uncorrected_energy_over_this_in_hse06_ev": -0.5, "unpaired_electrons": 0, "carriers": "some trapped elsewhere in the film"}], "unpaired_electrons_tried_in_either_method": [0, 2], "starts": {"HSE06": 3, "r²SCAN": 33}, "largest_force_ev_per_angstrom": 0.021, "relaxed_positions_of_atoms_that_moved_over_0.15_angstrom": {"Al5": [2.09, 4.52, 6.5], "Al7": [10.78, 7.17, 1.62], "Al10": [0.82, 8.45, 6.32], "Al13": [1.21, 7.25, 9.13], "Al16": [10.16, 10.51, 3.0], "Al17": [8.53, 8.08, 3.62], "Al21": [2.66, 0.33, 2.82], "Al23": [0.24, 1.54, 0.69], "Al24": [7.96, 4.53, 5.3], "Al26": [1.61, 8.8, 3.83], "Al27": [1.15, 4.44, 2.16], "Al29": [10.0, 2.5, 3.24], "Al30": [8.69, 4.87, 2.73], "Al31": [0.23, 6.17, 4.52], "Al41": [5.37, 6.84, 0.16], "O46": [7.27, 8.21, 4.94], "O47": [6.5, 8.44, 10.19], "O48": [1.12, 10.49, 4.27], "O51": [0.63, 2.85, 1.83], "O54": [5.67, 9.63, 2.18], "O55": [10.39, 4.4, 3.37], "O57": [8.29, 3.2, 3.66], "O63": [8.66, 7.24, 10.37], "O66": [8.49, 4.38, 1.03], "O68": [3.12, 5.15, 7.74], "O71": [1.02, 8.03, 0.2], "O73": [1.84, 5.71, 5.22], "O76": [9.39, 1.01, 2.32], "O88": [0.45, 5.66, 1.22], "O90": [10.32, 7.95, 4.69], "O91": [1.66, 7.06, 3.17], "O92": [10.62, 8.92, 2.14], "O95": [9.93, 11.09, 10.34], "O100": [1.24, 11.29, 1.89], "O103": [7.72, 7.71, 7.58], "O104": [0.49, 7.22, 7.47], "O107": [0.67, 2.06, 4.6], "O108": [8.42, 9.93, 8.78], "O109": [9.44, 6.56, 2.92], "O110": [9.48, 5.42, 5.65], "Al111": [7.63, 7.45, 1.4]}}]}